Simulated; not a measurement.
{"what": "Modifying a surface, as before an etch: added O, on bare Al(110)", "coverage": "2 O atoms in the cell, which is 2.2 per nm², or 1/4 for each (1×1) cell of the unreconstructed face", "series": "The coverage changes, through 1, 2, 4, 6, 8, 12, 16 and 24 in the cell.", "method": "Plane-wave PAW DFT in our DFT code, with a smooth cutoff centred on 570 eV, a shifted 3×4 mesh, a dipole correction, and Gaussian smearing of 0.2 eV, extrapolated to zero. Slabs and gases were relaxed in r²SCAN+rVV10. RPBE and rev-vdW-DF2 are single points on the r²SCAN+rVV10 structures and lattice, and of those only rev-vdW-DF2 has dispersion. The cell keeps the untreated lattice, so a modified layer can be strained. Energies have no zero-point, thermal or spin–orbit terms, and none is a barrier. Each slab's energy had a search for lower electronic states, spin-polarised ones included. Each gas is the lowest of a few shapes, in each functional's own lowest spin, which needn't be the measured ground state.", "starting_surface": "Al₆₄, over 90.0 Å². The slab was cut from the bulk crystal, with 8 atomic layers. The lowest 3 are held at the bulk's places.", "search": "Basin hopping with short anneals, on the learned potentials PET-MAD-XS and PET-MAD-S (1.6), which have no spin, tried 6,607 structures, with the added atoms on the surface, in its bonds and beneath it. The lowest structures with other added elements were also tried here, first on a learned potential. The surface's own atoms could move, but none was added or lost. A structure didn't count if a molecule had come off, if two like added atoms had bonded, if one lay among the held atoms, or if it stood over 6 Å above the starting top. DFT calculated 16 of them and relaxed 6, with PET-MAD-S choosing the optimiser's steps. DFT ranked them without spin, apart from the few that had a search for lower states. The lowest in this cell needn't be the real surface's form, nor one that it can reach.", "known_errors": "This kind's check against measurements passed for structures, and missed for energies and levels. In r²SCAN+rVV10, 25 bond lengths of adatoms on metals, Si and Ge were off by a mean 1.3% (0.03 Å), and the commonest site was right in all 30 layers, though for I on Ni(100) the lowest structure was a rebuilt one, and not the measured overlayer. It overbound H, O, Cl and I on metals by a mean 12% of the bond to the free atom (0.41 eV in 14 cases, against a mark of 8%), and by 28% in the four with a halogen. On those 14, rev-vdW-DF2 erred by 12% and RPBE by 5%. They take the lowest calculated coverage, which can be below the measured one. In r²SCAN+rVV10, eight changes of a work function, ionisation energy or electron affinity were off by a mean 38% (0.51 eV, against a mark of 25%), and 11 of 12 measured signs were right. The largest error was 87% (2.6 eV), for O on diamond, where the search found a rebuilt layer that the real surface needn't have. Against nine measured enthalpies of reactions among main-group gases, the bare electronic energies were off by a mean 2% (0.16 eV) in r²SCAN+rVV10, 8% in RPBE, 5% in rev-vdW-DF2 and 2% in HSE06. Against four of tungsten's fluorides, which also lack spin–orbit coupling, r²SCAN+rVV10 overbound by a mean 7% (0.9 eV). Removal energies haven't been checked against measurements, and aren't etch rates. They can jump by several eV between coverages, with how well the hole heals. Of about 1,600 whose remaining atoms another calculation also reached, a fifth were over 10% lower with the rest in its lowest known form. RPBE's removal energies can be far below the others'. In one test each on Si, TiN and HfO₂, relaxing the slabs in RPBE at its own volume raised them by 1, 5 and 19% (up to 0.65 eV), which closed under a fifth of that difference. A second search, twice as hard and from another seed, ended over 0.05 eV a cell above or below the first in 3 of 78 plain overlayers, and in 33 of 76 rebuilt layers. Those 33 differed by a median 3% of the mean reaction energy (0.04 eV), and four by over 10%. On the same structures and one k-point, VASP differed from our DFT code by a mean 0.7% in both 173 reaction energies (0.01 eV) and 100 removal energies (0.03 eV).", "lowest_structure_in_r²SCAN+rVV10": "The added atoms lie on the surface, and break none of its back bonds.", "reaction_energies_eV (negative is downhill)": [{"reaction": "1/2 O₂(g) → O(surface)", "mean_from_the_starting_surface": {"r²SCAN+rVV10": -4.36, "RPBE": -3.67, "rev-vdW-DF2": -4.18}, "methods_on_its_sign": "they agree", "mean_from_1_to_2_in_the_cell": {"r²SCAN+rVV10": -4.46, "RPBE": -3.76, "rev-vdW-DF2": -4.26}}, {"reaction": "O(g) → O(surface)", "mean_from_the_starting_surface": {"r²SCAN+rVV10": -7.19, "RPBE": -6.57, "rev-vdW-DF2": -7.26}, "methods_on_its_sign": "they agree"}, {"reaction": "H₂O(g) → O(surface) + H₂(g)", "mean_from_the_starting_surface": {"r²SCAN+rVV10": -1.88, "RPBE": -1.31, "rev-vdW-DF2": -1.75}, "methods_on_its_sign": "they agree"}], "taking_off_an_atom": {"about": "The energy to take one atom of the surface into the gas, alone or with ligands from within 5 Å. PET-MAD-S ranked up to 12 unlike atoms that have enough within that reach, mostly with only their own and the nearest others, and DFT relaxed what the easiest of those left behind. That had no further search, so each value is an upper bound on its reaction's energy in this cell. A lone atom was taken from a modified site. Bonds and moves are net changes, since a like atom can drop into the hole. Only these products were tried.", "from_this_surface": [{"leaves_as": "Al(g)", "its_unpaired_electrons_in_r²SCAN+rVV10": 1, "energy_eV": {"r²SCAN+rVV10": 4.17, "RPBE": 3.35, "rev-vdW-DF2": 3.58}, "methods_on_the_sign": "they agree", "bonds_cut": {"Al–Al": 6, "Al–O": 1}, "net_bonds_gained_by_the_rest": {"Al–Al": -2}, "atoms_tried": 2, "largest_move_of_the_rest_Å": 1.19}, {"leaves_as": "AlO(g)", "its_unpaired_electrons_in_r²SCAN+rVV10": 1, "energy_eV": {"r²SCAN+rVV10": 5.71, "RPBE": 4.5, "rev-vdW-DF2": 5.02}, "methods_on_the_sign": "they agree", "bonds_cut": {"Al–Al": 6, "Al–O": 2}, "its_ligands": "It had 1 of its 1 ligand already.", "atoms_tried": 7, "largest_move_of_the_rest_Å": 0.35}], "from_the_starting_surface": [{"leaves_as": "Al(g)", "its_unpaired_electrons_in_r²SCAN+rVV10": 1, "energy_eV": {"r²SCAN+rVV10": 3.92, "RPBE": 3.27, "rev-vdW-DF2": 3.48}, "methods_on_the_sign": "they agree", "bonds_cut": {"Al–Al": 7}, "atoms_tried": 3, "largest_move_of_the_rest_Å": 0.09}]}, "the_modified_layer": {"about": "All in r²SCAN+rVV10, as means over each group. For the surface's own atoms, two numbers are the values before and after the modification. Bonds are judged by distance. A back bond joins two of the starting surface's atoms, other than H and terminal groups, and counts as broken once it's 25% longer or another atom has gone into it. ICOHP (more negative for a stronger covalent bond, and not a bond energy) and the bond order ICOBI come from our DFT code's own, still provisional projection, and compare only between bonds of the same elements. Bader's charges are left out where their basins are in doubt. Löwdin's depend on the projection, and show only trends.", "added_atoms": [{"atoms": "2 O, bonded to 3 Al", "height_over_those_Å": 0.76, "Bader_charge_e": -1.84, "Löwdin_charge_e": -0.81, "O–Al": {"length_Å": 1.835, "range_Å": [1.82, 1.87], "ICOHP_eV": -5.02, "ICOBI": 0.49}}], "lowest_and_highest_added_atom_over_the_starting_top_Å": [0.53, 0.53], "mean_distance_to_the_nearest_like_added_atom_Å": {"O": 2.78}, "the_surface's_atoms": [{"atoms": "4 Al, bonded to 1 O of the added atoms", "rise_Å": 0.01, "Bader_charge_e": [-0.07, 0.61], "change_of_Löwdin_charge_e": 0.38, "back_bonds_an_atom": {"before": 7.0, "kept": 7.0}, "kept_back_bonds": {"to": "Al", "length_Å": [2.789, 2.807], "ICOHP_eV": [-2.21, -1.9], "ICOBI": [0.37, 0.285]}}, {"atoms": "1 Al, bonded to 2 O of the added atoms", "rise_Å": 0.6, "Bader_charge_e": [0.07, 1.45], "change_of_Löwdin_charge_e": 0.62, "back_bonds_an_atom": {"before": 11.0, "kept": 11.0}, "kept_back_bonds": {"to": "Al", "length_Å": [2.815, 2.987], "ICOHP_eV": [-1.81, -1.19], "ICOBI": [0.265, 0.158]}}], "broken_back_bonds_in_the_cell": 0}, "levels_eV": {"work_function_before_and_after": {"r²SCAN+rVV10": [4.18, 4.07], "RPBE": [4.03, 3.92], "rev-vdW-DF2": [4.26, 4.18]}, "its_change": {"r²SCAN+rVV10": -0.1, "RPBE": -0.11, "rev-vdW-DF2": -0.08}}, "other_structures": {"others_that_r²SCAN+rVV10_relaxed_to_within_0.01_to_0.2_eV_a_cell": 2, "some_with_other_sites_or_bonds (which needn't be the next lowest)": [{"r²SCAN+rVV10_energy_above_this_one_eV_a_cell": 0.12, "added_atoms": "1 O bonded to 2 Al; 1 O bonded to 3 Al. Broken bonds of the surface's own: 0."}, {"r²SCAN+rVV10_energy_above_this_one_eV_a_cell": 0.25, "added_atoms": "2 O bonded to 3 Al. Broken bonds of the surface's own: 8. New ones: 3."}]}, "structure": {"about": "Relaxed in r²SCAN+rVV10, in Cartesian Å, and without its 40 deepest atoms.", "cell": [[11.281, 0.0, 0.0], [0.0, 7.977, 0.0], [0.0, 0.0, 29.0]], "added": ["O 7.05 0.60 12.34", "O 7.05 3.38 12.34"], "others": ["Al 5.51 7.77 11.83", "Al 5.51 4.19 11.83", "Al 8.60 7.79 11.82", "Al 8.60 4.18 11.82", "Al 0.02 7.96 11.82", "Al 0.02 4.00 11.82", "Al 2.81 7.96 11.82", "Al 2.81 4.01 11.82", "Al 7.05 1.99 11.09", "Al 4.27 1.99 10.52", "Al 9.83 1.99 10.51", "Al 1.41 1.99 10.51", "Al 1.41 5.98 10.48", "Al 9.92 5.98 10.38", "Al 4.18 5.98 10.37", "Al 7.06 5.98 10.36", "Al 5.66 0.02 9.05", "Al 5.66 3.97 9.05", "Al 8.44 0.02 9.05", "Al 8.44 3.96 9.05", "Al 11.28 0.01 9.02", "Al 11.28 3.98 9.02", "Al 2.83 0.01 9.02", "Al 2.82 3.98 9.02"]}, "run_times": ["r²SCAN+rVV10 relaxation of the starting surface in our DFT code, with other functionals' single points (64 atoms): 290 s on 16 vCPUs (AMD EPYC).", "r²SCAN+rVV10 relaxations of a gas in our DFT code, with other functionals' single points, 6 runs (1 to 3 atoms): 29 to 1,029 s each on 8 vCPUs (AMD EPYC).", "relaxations with the treatment undone, on the learned potential PET-MAD-S (1.6): 60 s on 32 vCPUs (AMD EPYC 9755).", "r²SCAN+rVV10 relaxations of the surfaces that products leave behind, in our DFT code, with other functionals' single points, 2 runs (63 to 65 atoms): 539 to 958 s each on 32 vCPUs (AMD EPYC, Intel Xeon).", "basin hopping on the learned potentials PET-MAD-XS and PET-MAD-S (1.6), 2 runs (66 atoms): 616 to 781 s each on 16 vCPUs (AMD EPYC).", "r²SCAN+rVV10 relaxations of a coverage's candidates in our DFT code, with other functionals' single points (66 atoms): 2,000 s on 32 vCPUs (Intel Xeon).", "relaxations with a learned potential, and not DFT (66 atoms): 1 s on one shared H100."]}